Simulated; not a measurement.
{"formula": "Nb3Ru5B2", "space_group": "P4/mbm", "property": "Seebeck coefficient against doping and temperature", "of": {"carriers": "holes"}, "method": {"name": "Boltzmann equation at a constant relaxation time, on r²SCAN's bands with spin–orbit coupling", "program": "The DFT code and BoltzTraP2 26.3.1", "known_error": "In our tests on six undoped semimetals at 300 K, it had the wrong sign in four, and missed the measured coefficients by 9 to 177 μV/K. In later tests with the DFT code on ScAs and WSi₂, whose bands overlap by over 1 eV, it had the right signs, and missed their small coefficients by up to 7 μV/K. Our only test on a doped crystal whose bands overlap by over 0.1 eV in r²SCAN was Cu₃SbSe₄, which is really a semiconductor, and there it missed measured coefficients by up to 340 μV/K. Our checks add no k-points between the lines that a note describes, so a value can occasionally be off by several times what they show, above all where many bands cross near an edge, as in a supercell."}, "notes": ["Each mass is that of one parabolic band with as many holes and the same conductivity or Seebeck coefficient. Those are of the holes alone, and count the undoped crystal's own among them.", "The values without an axis are for grains of all orientations side by side.", "While one sign of carrier conducts, the coefficient depends on how the relaxation time changes with energy, and not on its length. The second set of values has scattering in proportion to the density of states, which in doped crystals missed measurements by more, nearly always falling short, and sometimes had the wrong sign. Among undoped semimetals it had the measured sign in CoSi, NbP, NbAs, TaAs and ScAs, but on r²SCAN's bands not in Fe₂VAl.", "Doping only moves the Fermi level in the static crystal's bands, which is crude at 10²¹ per cm³. Phonon drag and polarons are left out, and whether the crystal can be so doped or so heated isn't calculated."], "caution": "Some of these results are doubtful; see the notes after them.", "values": {"net_doping_per_cm3": [1e+18, 1e+19, 1e+20, 1e+21], "seebeck_coefficient_microvolt_per_K": {"300 K": [7, 7, 7, 5], "600 K": [8, 8, 8, 7], "900 K": [5, 5, 5, 6]}, "seebeck_coefficient_with_scattering_by_density_of_states_microvolt_per_K": {"300 K": [-15, -15, -15, -7], "600 K": [-22, -22, -22, -18], "900 K": [-19, -19, -19, -21]}, "seebeck_coefficient_by_axis_microvolt_per_K": {"a": {"300 K": [59, 58, 56, 32], "600 K": [83, 83, 80, 56], "900 K": [90, 90, 88, 71]}, "c": {"300 K": [-1, -1, -1, -1], "600 K": [-4, -4, -4, -4], "900 K": [-9, -9, -9, -7]}}, "conductivity_over_relaxation_time_1e18_per_ohm_m_s": {"300 K": [150, 150, 150, 160], "600 K": [150, 150, 150, 160], "900 K": [150, 150, 150, 150]}, "conductivity_over_relaxation_time_by_axis_1e18_per_ohm_m_s": {"a": {"300 K": [31, 31, 33, 46], "600 K": [30, 30, 32, 42], "900 K": [31, 31, 31, 40]}, "c": {"300 K": [390, 390, 390, 380], "600 K": [390, 390, 390, 380], "900 K": [390, 390, 390, 380]}}, "undoped_seebeck_coefficient_microvolt_per_K": {"300 K": 7, "600 K": 8, "900 K": 5}, "undoped_seebeck_coefficient_with_scattering_by_density_of_states_microvolt_per_K": {"300 K": -15, "600 K": -22, "900 K": -19}, "undoped_seebeck_coefficient_by_axis_microvolt_per_K": {"a": {"300 K": 59, "600 K": 83, "900 K": 90}, "c": {"300 K": -1, "600 K": -4, "900 K": -9}}, "undoped_conductivity_over_relaxation_time_1e18_per_ohm_m_s": {"300 K": 150, "600 K": 150, "900 K": 150}, "undoped_conductivity_over_relaxation_time_by_axis_1e18_per_ohm_m_s": {"a": {"300 K": 31, "600 K": 30, "900 K": 31}, "c": {"300 K": 390, "600 K": 390, "900 K": 390}}, "undoped_carriers_of_each_sign_per_cm3": {"300 K": 5.6e+21, "600 K": 5.7e+21, "900 K": 5.8e+21}, "fermi_level_below_the_valence_band_top_eV": {"300 K": [0.81, 0.81, 0.82, 0.87], "600 K": [0.8, 0.8, 0.81, 0.87], "900 K": [0.8, 0.8, 0.8, 0.86]}, "conductivity_mass_in_electron_masses": {"300 K": [2.7, 2.7, 2.7, 2.5], "600 K": [2.8, 2.8, 2.7, 2.6], "900 K": [2.8, 2.8, 2.8, 2.7]}, "seebeck_mass_in_electron_masses": {"300 K": [2.6, 2.6, 2.6, 2.0], "600 K": [1.9, 1.9, 1.9, 1.7], "900 K": [1.5, 1.5, 1.5, 1.5]}, "highest_power_factor_over_relaxation_time_1e10_W_per_m_K2_s": {"300 K": null, "600 K": 0.97, "900 K": 0.58}, "doping_at_that_power_factor_per_cm3": {"300 K": null, "600 K": 4e+20, "900 K": 1e+21}, "seebeck_coefficient_at_that_power_factor_microvolt_per_K": {"300 K": null, "600 K": 8, "900 K": 6}, "overlap_of_these_bands_eV": 1.55}, "structure": {"cell": {"a": 9.407, "c": 2.999}, "sites": [["Nb", "2a", 0, 0, 0], ["Nb", "4g", 0.1762, 0.6762, 0], ["Ru", "2c", 0, 0.5, 0.5], ["Ru", "8j", 0.0713, 0.2184, 0.5], ["B", "4g", 0.3786, 0.8786, 0]], "relaxed_in": "r²SCAN", "starting_structure": "a calculated one from the Materials Project"}, "ground_state": {"method": "r²SCAN", "program": "dft", "energy_above_hull_meV_per_atom": 0, "magnetic_order": "none"}, "notes_on_the_results": {"notes": ["The undoped crystal's own electrons and holes change the coefficient by 10 μV/K or more up to 10²¹ per cm³ at 300 K, up to 10²¹ at 600 K and up to 10²¹ at 900 K, and the second set's often at heavier doping and lower temperature too. Those values hang on the overlap, and on giving electrons and holes the same relaxation time. r²SCAN can close a real gap.", "The bands have an overlap of 1.55 eV, against an overlap of 1.55 eV without spin–orbit coupling. A narrow gap or an overlap can change much with the method, and these results with it.", "Within 0.3 eV of their top, the valence bands have maxima at a point near k = (0.5, 0.5, 0.31) (2 valleys). Here k is in the reciprocal axes of the conventional cell. Valleys with a barrier of under 15 meV between them count as one. Where two bands cross, the interpolation can make the crossing look like a valley.", "The sums count the calculated bands' states within 1.2 eV of the band edges, with BoltzTraP2's limit on the Fermi function's argument (fd._FD_XMAX) set to 60. For the second set, our script finds the mean squared velocity at each energy in bins of 0.005 meV, on up to eight randomly shifted k-meshes.", "BoltzTraP2 interpolated the bands from 1,905 k-points that symmetry leaves distinct, and misses further points in and around the overlap by about 1 meV. The crystal's lattice planes lie up to 9.4 Å apart, so each k-point near a band edge was put on a line of 12 across the zone, at right angles to those planes. As a check, the sums were repeated with lines of half as many, and on a coarser mesh of the interpolated bands, each time with other random shifts. That changes the given tables of Seebeck coefficients and conductivities by 1% or less, with a coefficient's size taken as at least 86 μV/K and at most 500. Any that it changes by over 5%, or doesn't give, is null, as is an axis's coefficient wherever its conductivity is. So is any mass or power factor that rests on one, or itself changes by over 10%, or whose best doping isn't settled.", "If the real crystal has a gap, even HSE06 may leave it too narrow or closed, since the structure was relaxed without one, which can move the bonds that set it.", "The undoped values hang on the overlap, and the coefficient above all on the assumption that electrons and holes have the same relaxation time. At 300, 600 and 900 K the two sets disagree even in its sign, so the bands alone don't settle it.", "The highest power factor is sought among the dopings of 10¹⁷ to 10²¹ per cm³ that give the coefficient the carriers' own sign, and leave the Fermi level within 0.5 eV of the overlap. At 900 K it is still rising at one of those limits. At 600 and 900 K its coefficient is under 100 μV/K in size, so the carriers' own conduction of heat would leave a poor thermoelectric."]}, "run_times": {"this_property": ["r²SCAN+SOC single point with band energies, 6 runs (20 atoms, 224 k-points): from 37 s (bands at 27 k-points) to 88 s (bands at 128 k-points) on 16 vCPUs (AMD EPYC), summing to 7.0 min.", "r²SCAN+SOC single point with band energies, 9 runs (20 atoms, 224 k-points): from 85 s to 4.0 min (both of those: bands at 140 k-points) on 16 vCPUs (Intel Xeon), summing to 26 min.", "BoltzTraP2, band interpolation and Boltzmann transport, 3 runs (20 atoms, 37 bands): from 75 s to 2.5 min (both of those: 1,905 irreducible k-points) on 4 vCPUs (AMD EPYC), summing to 5.3 min.", "BoltzTraP2, band interpolation and search for valleys (20 atoms, 37 bands, 652 irreducible k-points): 9 s on 4 vCPUs (AMD EPYC).", "Together these used 9.1 vCPU-hours."]}}